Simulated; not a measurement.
{"step": "SiH3CH3* → SiH2CH3* + H*", "covered_by": "F*, 18 in the cell, or 14.5 a nm²", "face": "tetragonal MoSi₂(112)", "about": "Part of a network of reactions for the thermal atomic layer deposition of MoSi2 on itself. The slab was cut from the crystal at rev-vdW-DF2's lattice (a = 3.215, c = 7.867 Å), and is 8.3 Å thick, with its lowest 57% of atoms held and Si outermost. In rev-vdW-DF2 it had the lowest surface energy of 19 endings of 9 low-index faces that aren't polar, each in its smallest cell, at chemical potentials midway between those of the film's equilibria with its two neighbouring solids. In rev-vdW-DF2's tests of this slab with Cl, CO and an adatom, a finer k-mesh than the energies' moved an energy of adsorption by up to 0.02 eV (1.8%), a wider cell (where the site was the same) by 0.03 eV (2.3%), and more held layers by 0.09 eV (7.4%), where the percentages are of those energies' mean size. Its outer atoms shift off their symmetric places, in patterns that lie within 0.02 eV a cell of one another. The film is taken to be this form of the crystal, though it may grow in another, or be amorphous.", "method": "Plane-wave PAW DFT in our DFT code. rev-vdW-DF2 made the structures and vibrations, from starts that learned potentials proposed, and r²SCAN+rVV10, optB88-vdW and RPBE are single points on those structures. optB88-vdW is close kin to rev-vdW-DF2, so their agreement shows little. RPBE has no dispersion, so it binds large fragments too weakly, to the slab and to each other. A star marks what is adsorbed. Energies are electronic, with no zero-point energy unless they say so. PET-MAD ran with D3 dispersion. The slab is Mo24Si60, with its lowest 48 atoms held, in a cell of 1.24 nm² by 27.5 Å, with a dipole correction. Its k-mesh is 2×2 shifted for structures and 3×3 for energies, which are extrapolated from a Gaussian smearing of 0.2 eV. Each energy had a search for lower electronic states. rev-vdW-DF2's also tested for a magnet, and the other methods have spin only where it found one. In a bond or a structure the slab's atoms are marked (s) and the layer's (l), and z is from the slab's highest atom under the layer alone. Atoms count as bonded within 1.22 times the sum of their covalent radii plus 0.1 Å, and hollows of different stacking aren't told apart. Wavenumbers are with the slab held still, so by the reduced mass the stretch of a bond to one of its atoms is too low, by up to about half where that atom is much the lighter. The layer is held still too, so the stretch of a heavy atom's bond to one of its light atoms can be several times too low. The layer's copies are spectators, and whatever the equation names is added to them. Every structure has that same count, which stay whole on the slab but are arranged anew, and its energy is taken against the layer alone, as its own search arranged it, which needn't be the lowest way. What is added can squeeze the spectators into the rest of a small cell, which can cost more than on a wide face at this coverage. Only a metal atom that is added, bare or in a complex, may bond to spectators, and not if one of its ligands is their like. Any other bond to one counts as another species, and so as another step. Whether such a layer would form, or last at a process's temperature, isn't tested here. Each reactant and product is at its lowest found, in a cell of its own with the whole layer. But SiH3CH3* was sought by landing the free molecule, so a lower form may lie behind a barrier. A path may pass through such a form, and the values still count from the given one.", "the_layer_alone_in_rev-vdW-DF2": {"copies_by_their_bonds": {"F to 1 Si": 13, "F to 1 Mo and 1 Si": 3, "F to 2 Si": 2}, "it_rebuilds_the_face": "It moves atoms of the slab by up to about 1.5 Å."}, "search": "The learned potential PET-MAD began 18 scans and 40 guesses with the bonds half made, tried tops in 112 further arrangements of the spectators, and refined the lowest. DFT tried 3 of its lowest paths, and a lower one may exist. Moves between sites, of the spectators too, are taken to be faster than the step.", "known_errors": ["Against 15 barriers of small molecules on Ru, Rh, Ir and NiAl, derived from measurements (three are those of functionals that match molecular beams, one of them RPBE), the mean absolute error was 0.41 eV (46% of the mean size) in rev-vdW-DF2, 0.50 (55%) in r²SCAN+rVV10, 0.35 (39%) in optB88-vdW and 0.16 (18%) in RPBE. On average rev-vdW-DF2 put the 7 from the gas 0.56 eV (77%) too low, the 5 splittings on the surface 0.29 eV (31%) too low and the 3 recombinations 0.28 eV (22%) too high. In rev-vdW-DF2, 29 differences between them of over 0.2 eV (0.87 on average) were 58% off, and 86% had the right sign. So rev-vdW-DF2 missed our pass mark (0.2 eV and 25%, with differences under 50% off and 85% right in sign). RPBE met it. Trends between faces are barely tested. No measured case had a halogen, a precursor or a large ligand, or was on Mo or a silicide.", "That check is of clean faces. Among spectators only two values were checked, water's binding among O on Ru and CO's barrier to burning among O on Rh (with 0.44 of a layer, against the measured 0.5), and the mean absolute error was 0.18 eV (20% of the mean size) in rev-vdW-DF2, 0.33 (37%) in r²SCAN+rVV10, 0.18 (21%) in optB88-vdW and 0.27 (30%) in RPBE. These are too few for a pass.", "A lower arrangement may exist. A fragment that is no step's reactant has seldom had such a start.", "Of 161 random states and tops on covered faces, a search twice as long from another seed found one lower by over 0.1 eV for 29 (18%), by 1.12 eV at most, and only a higher one for 25. It found one for 1 of the 2 that had none.", "In 14 random cases with no spin in the narrower cells, VASP's r²SCAN+rVV10 gave the saddles' heights over their two ends within 0.008 eV of this program's on average (1.0% of their mean size), and 0.04 eV at worst."], "outcome": "The top is a saddle that was converged on DFT's forces, with a negative curvature along its mode. DFT relaxations from its two sides gave the structures before and after it. Those could stop at 0.05 eV/Å, so either may be a shelf and no true minimum.", "top_above_the_reactants_eV": {"covered": {"rev-vdW-DF2": 0.83, "r²SCAN+rVV10": 0.78, "optB88-vdW": 0.86, "RPBE": 1.46, "range": "0.68 eV, 69% of their mean size (0.08 eV without RPBE)"}, "clean": {"rev-vdW-DF2": 0.37, "r²SCAN+rVV10": 0.36, "optB88-vdW": 0.45, "RPBE": 0.51}}, "top_above_the_free_molecule_eV": {"covered": {"rev-vdW-DF2": 0.57, "r²SCAN+rVV10": 0.5, "optB88-vdW": 0.48, "RPBE": 1.62, "range": "1.14 eV, 144% of their mean size (0.09 eV without RPBE)", "signs": "agree"}, "clean": {"rev-vdW-DF2": 0.05, "r²SCAN+rVV10": 0.05, "optB88-vdW": 0.07, "RPBE": 0.65}}, "top_above_the_products_eV": {"covered": {"rev-vdW-DF2": 0.83, "r²SCAN+rVV10": 0.88, "optB88-vdW": 0.93, "RPBE": 0.74, "range": "0.19 eV, 22% of their mean size (0.10 eV without RPBE)"}, "clean": {"rev-vdW-DF2": 1.44, "r²SCAN+rVV10": 1.6, "optB88-vdW": 1.51, "RPBE": 1.6}}, "reaction_energy_eV": {"covered": {"rev-vdW-DF2": 0.01, "r²SCAN+rVV10": -0.1, "optB88-vdW": -0.07, "RPBE": 0.71, "range": "0.81 eV, 364% of their mean size (0.11 eV without RPBE)", "signs": "differ, but only by RPBE's"}, "clean": {"rev-vdW-DF2": -1.07, "r²SCAN+rVV10": -1.24, "optB88-vdW": -1.06, "RPBE": -1.1}}, "rise_of_the_top_from_the_clean_face_eV": {"rev-vdW-DF2": 0.52, "r²SCAN+rVV10": 0.45, "optB88-vdW": 0.41, "RPBE": 0.98, "range": "0.57 eV, 97% of their mean size (0.11 eV without RPBE)", "signs": "agree"}, "rates": {"about": "By transition-state theory, at kT/h over the highest in free energy of the top and the two sides, with no tunnelling, diffusion or count of equivalent paths. Where two fragments meet, a constant is per site, and is to be multiplied by both coverages. The adsorbate's atoms vibrate harmonically on a rigid slab, with imaginary modes and those under 50 cm⁻¹ raised to that, which understates the entropy of what is loosely bound. They leave out the layer's own vibrations and the entropy of its arrangements.", "°C": [200, 300, 400], "forward": {"rev-vdW-DF2_zero_point_change_to_the_top_eV": -0.04, "rev-vdW-DF2_prefactor_over_the_top_at_300_°C_per_s": "1.3e+11", "log10_rate_constant_per_s": {"rev-vdW-DF2": [2.7, 4.1, 5.2], "r²SCAN+rVV10": [3.2, 4.6, 5.6], "optB88-vdW": [2.4, 3.9, 5.0], "RPBE": [-3.9, -1.3, 0.5], "range": [7.1, 5.9, 5.1], "range_without_RPBE": [0.8, 0.7, 0.6]}}, "backward": {"rev-vdW-DF2_zero_point_change_to_the_top_eV": -0.06, "rev-vdW-DF2_prefactor_over_the_top_at_300_°C_per_s": "1.9e+13", "log10_rate_constant_per_s": {"rev-vdW-DF2": [5.0, 6.5, 7.6], "r²SCAN+rVV10": [4.4, 6.0, 7.1], "optB88-vdW": [3.9, 5.6, 6.8], "RPBE": [5.9, 7.3, 8.2], "range": [2.0, 1.7, 1.4], "range_without_RPBE": [1.1, 0.9, 0.8]}}, "from_the_gas": {"about": "Of an ideal gas that is trapped at every collision, and then either leaves or takes this step, on 15 sites a nm². It assumes a free way to where the path begins, which may be a ready hole in the layer, so the real chance may be orders of magnitude lower.", "collisions_per_site_and_s_at_10_Pa": [12000.0, 11000.0, 10000.0], "log10_chance_per_collision_if_the_way_in_is_free": {"rev-vdW-DF2": [-9.9, -8.7, -7.8], "r²SCAN+rVV10": [-9.1, -8.0, -7.3], "optB88-vdW": [-8.9, -7.9, -7.2], "RPBE": [-21.1, -18.0, -15.7], "range": [12.2, 10.1, 8.5], "range_without_RPBE": [1.0, 0.8, 0.6]}}}, "in_rev-vdW-DF2": {"apart": {"SiH3CH3*": "it lies clear of the slab", "SiH2CH3*": "Si to 1 Si", "H*": "H to 1 Mo and 1 Si"}, "along_the_path": {"before": {"eV_against_the_top_on_the_structures_mesh": -0.79, "parting_Si5–H6_Å": 1.59, "bonded": "H to 1 Si"}, "top": {"eV_against_the_top_on_the_structures_mesh": 0.0, "parting_Si5–H6_Å": 2.04, "bonded": "Si to 1 Si; H to 1 Si"}, "after": {"eV_against_the_top_on_the_structures_mesh": -0.7, "parting_Si5–H6_Å": 3.04, "bonded": "Si to 1 Si; H to 1 Mo and 1 Si"}}, "at_the_top": {"bonds_to_the_slab_Å": {"Si5–Si(s)": [2.56], "H6–Si(s)": [1.61]}, "own_bonds_Å": {"C1–H2": 1.1, "C1–H3": 1.1, "C1–H4": 1.1, "C1–Si5": 1.86, "Si5–H7": 1.48, "Si5–H8": 1.49}, "bader_charge_e": -0.02, "bader_charges_e": {"C1": -0.75, "H2": 0.07, "H3": 0.04, "H4": 0.05, "Si5": 2.31, "H6": -0.53, "H7": -0.59, "H8": -0.61}, "work_function_eV": {"the_layer_alone": 6.87, "with_it": 6.06}, "wavenumbers_cm-1": "822i 61 95 147 173 206 221 439 591 647 696 708 823 872 903 1245 1399 1405 1609 2191 2223 2948 3028 3065", "to_the_nearest_spectators_Å": ["H6–F(l) 2.37", "H4–F(l) 2.48", "H2–F(l) 2.51"], "structure_Å": "C1 0.00 0.00 2.86; H2 -0.96 -0.42 2.53; H3 -0.09 0.27 3.93; H4 0.78 -0.76 2.77; Si5 0.42 1.59 1.99; H6 0.24 0.49 0.27; H7 -0.57 2.65 2.27; H8 1.83 2.02 2.22; Si(s) 0.44 1.85 -0.56; F(l) 2.28 -0.72 0.26; F(l) 0.34 -2.27 0.84; F(l) -2.35 -1.85 1.02"}}, "notes": ["The two faces' tops are bound in unlike ways, so their difference includes a change of path.", "In RPBE the reactant lies above the free molecule at this structure, so barriers and rates from that state mean little there."], "notes_on_the_results": {"doubts": ["SiH3CH3*, with the layer, moves an atom of the slab by about 1.46 Å, so it doesn't simply lie on the face as that was cut.", "SiH2CH3*, with the layer, moves an atom of the slab by about 2.06 Å, so it doesn't simply lie on the face as that was cut.", "H*, with the layer, moves an atom of the slab by about 1.55 Å, so it doesn't simply lie on the face as that was cut.", "The top, with the layer, moves an atom of the slab by about 1.38 Å, so it doesn't simply lie on the face as that was cut."]}, "run_times": ["a search for a fragment's layers with the learned potential PET-MAD (113 atoms): 2,383 s on 16 vCPUs (AMD EPYC).", "anneals by molecular dynamics, and relaxations with a learned potential, and not DFT (102 atoms): 85 s on one shared H100.", "relaxations with a learned potential, and not DFT (102 atoms): 3 s on one shared H100.", "rev-vdW-DF2 relaxation of a slab in our DFT code, 5 runs (102 atoms): 80 to 124 s each on 16 vCPUs (AMD EPYC, Intel Xeon).", "rev-vdW-DF2 single point on a slab in our DFT code, with a search for lower electronic states, 4 runs (102 to 110 atoms): 32 to 275 s each on 16 vCPUs (AMD EPYC, Intel Xeon).", "a search for a fragment's poses with the learned potential PET-MAD (92 atoms): 334 s on 16 vCPUs (AMD EPYC).", "a search for a step's saddles with the learned potential PET-MAD, 2 runs (92 to 110 atoms): 2,028 to 2,032 s each on 16 vCPUs (AMD EPYC).", "a search for a fragment's poses among spectators with the learned potential PET-MAD (110 atoms): 648 s on 16 vCPUs (AMD EPYC).", "rev-vdW-DF2 search for a saddle and its ends in our DFT code, with the learned potential PET-MAD choosing the steps (110 atoms): 1,682 s on 16 vCPUs (Intel Xeon).", "r²SCAN+rVV10 single point on a slab in our DFT code, with a search for lower electronic states, 2 runs (102 to 110 atoms): 137 to 162 s each on 16 vCPUs (AMD EPYC).", "optB88-vdW single point on a slab in our DFT code, with a search for lower electronic states, 2 runs (102 to 110 atoms): 48 to 64 s each on 16 vCPUs (AMD EPYC, Intel Xeon).", "RPBE single point on a slab in our DFT code, with a search for lower electronic states, 2 runs (102 to 110 atoms): 32 to 58 s each on 16 vCPUs (AMD EPYC, Intel Xeon).", "rev-vdW-DF2 force constants of an adsorbate by finite differences in our DFT code, 2 runs (110 atoms): 321 to 1,087 s each on 16 vCPUs (AMD EPYC, Intel Xeon)."]}